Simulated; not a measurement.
{"formula": "Hf2NbSn", "space_group": "P4/mmm", "property": "optical response and colour of a metal", "method": {"name": "r²SCAN", "program": "dft", "known_error": "In our tests on 21 metals, its reflectance near 633 nm missed the measured one by 4 percentage points in the median, but by 19 to 28 in copper, TiN and AuAl₂, and in an earlier test by 38 in VN."}, "notes": ["The spectrum is that of independent particles, without local fields or spin–orbit coupling. The free electrons' damping isn't calculated, but taken as 0.1 eV. The transitions between bands are smeared by 0.1 eV, and their lifetimes, which would smooth peaks and dips, are left out.", "A reflectance is a flat surface's at normal incidence, and the colour is that of its mirror reflection in daylight. They and ε are means over polarisations. The film is free-standing and has that mean ε, and the sunlight is AM1.5G. The sphere is far smaller than the wavelength, and a value for a range is a mean over photon energy.", "The lowest plasmon is taken as the first energy at which ε₁ rises through zero with an ε₂ under 2, or under 5 if that zero is sharp. The strongest peak of energy loss can lie far higher. Over 8 eV ε₁ often grazes zero, so the plasmon can be many eV wide, and another zero could have counted. Its energy hasn't been tested against measurement."], "caution": "The crystal's structure or ground state is in some doubt; see the notes after the results.", "values": {"unscreened_plasma_energy_of_free_electrons_eV": 4.21, "polarisation_of_plasmon_and_onset": "none, as they are those of the mean ε", "lowest_plasmon_eV": 17.37, "interband_onset_eV": null, "reflectance_percent": {"450 nm": 51, "550 nm": 53, "633 nm": 52, "650 nm": 53}, "permittivity_at_633_nm": {"ε1": 2.4, "ε2": 20}, "interband_ε2": {"0.5 eV": 39, "0.75 eV": 35, "1 eV": 40, "1.25 eV": 30, "1.5 eV": 24, "2 eV": 20, "3 eV": 18, "5 eV": 10}, "colour_CIELAB": {"L*": 77, "a*": -1, "b*": 1, "C*": 1}, "sunlight_absorbed_by_an_opaque_piece_percent": 43, "daylight_through_a_10_nm_film_percent": 21, "width_of_hyperbolic_range_eV": 0.0, "absorption_of_a_small_sphere_in_water_um2_per_um3": {"400 to 700 nm": 12, "700 to 1350 nm": 5.0}, "mean_interband_ε2_from_800_to_2500_nm": 33}, "structure": {"cell": {"a": 4.625, "c": 3.813}, "sites": [["Hf", "2e", 0, 0.5, 0.5], ["Nb", "1a", 0, 0, 0], ["Sn", "1c", 0.5, 0.5, 0]], "relaxed_in": "r²SCAN", "starting_structure": "a calculated one from the Alexandria database"}, "ground_state": {"method": "r²SCAN", "program": "dft", "energy_above_hull_meV_per_atom": 12, "magnetic_order": "none"}, "notes_on_the_results": {"notes": ["The mean ε₁ first rises through zero at 0.76 eV, but with an ε₂ of 39 that is too damped to count as a plasmon. The lowest zero that is sharp, or has little loss, is the plasmon at 17.37 eV.", "The mean ε₂ of the transitions between bands is already over 1 at 0.3 eV, the lowest energy that is looked at, so no onset is given. A clear window, in which it stays under 1 just above the plasmon, is looked for only where the plasmon lies under 5 eV.", "At 633 nm, by axis, ε is 5.7 + 18i across c and −4.1 + 25i along c. Depending on the polarisation, it reflects 48% across c and 60% along c, a contrast of 12 points.", "The absorption of a small sphere of it in water has no strong, clear peak between 0.5 and 5 eV, but rises to 49 μm² per μm³ by 5 eV. The sphere's plasmon needs ε₁ near −3.5 and a small ε₂.", "From 1.77 eV to 2.66 eV, ε₁ is negative for one polarisation and positive for another, and that is the widest of several such stretches. But to count as hyperbolic it has to be larger in size than ε₂ in both, and no such range is 0.05 eV wide. Within that stretch it comes nearest at 2.00 eV, where ε is 6.7 + 18i across c and −4.0 + 23i along c.", "The remaining notes are on the crystal's structure and ground state.", "Another structure of this formula, one from OQMD in space group P4/mmm too but with its atoms arranged differently, lies 5 meV per atom below the crystal."]}, "run_times": {"this_property": ["r²SCAN single point with independent-particle optics (4 atoms, 700 k-points, 175-point k-mesh for the optics, 80 bands, k·p interpolation between the k-points): 31 s on 4 vCPUs (AMD EPYC)."]}}